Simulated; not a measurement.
{"material": "amorphous Hf₅₉Zr₃₅Ba₆ oxide", "nominal_atomic_percent": {"Ba": 2.04, "Hf": 20.07, "O": 65.99, "Zr": 11.9}, "how_its_cells_were_made": "The learned potential PET-MAD-S 1.6 cooled 6 melts of about 100 atoms (starting temperature 4200 to 4500 K) at 92 to 290 K/ps, with its pressure corrected to DFT's, to 45% of their starting temperature, and then to 300 K in a few ps. VASP, in r²SCAN+rVV10 without spin, then relaxed each glass's atoms and volume at 0 K. Springs kept the hot anions from pairing. So fast a quench leaves more disorder than a real glass has, and the composition may really crystallise or unmix.", "cell": "Number 1 of 6. One cell's values scatter about the glass's.", "atoms_in_the_cell": {"Ba": 2, "Hf": 20, "O": 66, "Zr": 12}, "structure": {"method": "A learned potential's quench, last relaxed in r²SCAN+rVV10 by our DFT code.", "cubic_cell_side_angstrom": 10.902, "positions_angstrom": {"Ba": [[9.1, 4.39, 0.94], [7.1, 6.21, 7.86]], "Hf": [[5.37, 8.92, 10.03], [6.47, 1.56, 2.91], [3.94, 0.76, 0.16], [8.3, 10.4, 4.78], [3.96, 5.04, 5.49], [9.06, 0.43, 1.14], [6.43, 10.34, 7.32], [6.76, 2.61, 6.61], [1.71, 3.19, 6.95], [6.6, 4.76, 3.82], [0.94, 1.77, 9.8], [0.94, 4.88, 3.22], [5.55, 7.81, 4.87], [6.81, 1.97, 9.89], [3.88, 9.46, 2.59], [5.83, 6.82, 1.75], [9.09, 9.96, 8.82], [1.81, 7.83, 4.76], [10.89, 6.63, 7.79], [2.36, 6.69, 0.36]], "O": [[1.59, 6.82, 9.28], [4.96, 0.11, 3.62], [4.58, 6.79, 6.38], [3.07, 4.86, 7.4], [10.85, 10.83, 9.36], [5.15, 0.22, 9.39], [6.66, 9.33, 5.59], [0.68, 9.39, 5.34], [2.72, 10.86, 1.56], [8.11, 3.38, 9.62], [2.7, 2.53, 8.66], [0.64, 2.72, 5.26], [5.93, 4.29, 5.77], [3.83, 7.39, 1.59], [4.76, 9.13, 7.84], [8.6, 10.22, 6.92], [0.17, 2.12, 7.91], [9.44, 5.66, 8.85], [10.89, 3.51, 10.07], [8.59, 3.4, 6.52], [4.83, 1.68, 1.71], [3.29, 3.15, 5.61], [4.9, 0.77, 6.66], [0.36, 4.68, 7.26], [4.91, 2.74, 10.51], [7.43, 1.94, 1.06], [1.7, 7.1, 6.66], [6.97, 1.2, 5.14], [0.2, 7.14, 3.57], [10.8, 1.34, 0.67], [9.57, 9.47, 0.95], [7.19, 6.48, 5.14], [3.71, 8.66, 4.65], [2.41, 2.23, 0.45], [0.07, 0.04, 2.92], [9.68, 0.93, 5.06], [2.31, 5.73, 4.45], [7.24, 1.21, 8.0], [10.74, 3.05, 2.78], [7.71, 6.14, 2.7], [5.14, 3.0, 3.74], [4.98, 9.94, 0.79], [2.3, 0.94, 3.89], [3.39, 4.89, 0.08], [7.15, 9.12, 8.84], [1.0, 5.65, 1.44], [5.82, 8.42, 2.97], [1.97, 8.87, 2.97], [1.08, 8.34, 0.6], [6.38, 7.46, 0.01], [5.77, 4.74, 1.78], [2.43, 0.1, 9.74], [3.44, 8.27, 9.98], [7.85, 3.17, 3.51], [8.22, 0.34, 10.21], [9.15, 8.82, 3.84], [2.44, 3.5, 2.72], [9.59, 7.07, 6.34], [4.95, 6.0, 3.87], [5.81, 3.39, 8.26], [7.97, 0.16, 2.88], [10.34, 8.39, 8.83], [2.31, 0.84, 6.43], [4.72, 6.11, 8.96], [2.2, 9.24, 7.87], [9.97, 4.98, 4.26]], "Zr": [[9.11, 6.87, 4.45], [0.75, 0.39, 5.09], [4.12, 4.16, 9.11], [3.97, 1.39, 4.87], [0.02, 8.96, 2.39], [3.3, 7.3, 7.99], [1.2, 9.19, 9.67], [3.38, 10.85, 7.92], [4.1, 3.57, 1.54], [9.64, 2.99, 4.66], [1.37, 1.64, 2.13], [9.78, 3.71, 8.42]]}}, "density": {"method": "The volume that VASP's r²SCAN+rVV10 gave after the learned potential's quench.", "known_error": "It was 4% from the measured density (root mean square) in 45 oxide glasses and dense films.", "g_per_cm3": 7.68}, "thermal_conductivity": {"method": "Calculated by the harmonic theory of Allen and Feldman, in r²SCAN+rVV10 without spin, by our plane-wave PAW DFT code. That relaxed the cell's atoms again at its volume, to 0.003 eV/Å, and found its force constants by perturbation theory, at 500 eV and Γ. They were interpolated to 4×4×4 wavevectors, with the long-ranged forces of the Born charges. A mode's diffusivity sums its couplings to the others by the heat flux, and we gave that sum's delta function a Gaussian's standard deviation of 1.1 meV, which is four spacings of the lower half of the modes. The modes have Bose–Einstein statistics, and the structure is frozen at every temperature. Anharmonicity, the long free paths of sound waves, any electrons' heat and a film's interfaces are left out.", "known_error": "It usually reads low, and it failed its check on films. For about 55 bulk oxide glasses at room temperature, it gave a median 0.8 of the measured value, and 0.65 to 1.1 for eight in ten. About a quarter of those were measured as diffusivities, which we multiplied by our own heat capacities. For 19 oxide and nitride films the median was 0.8 too, but that range was 0.5 to 1.6, and it predicted the changes between one laboratory's films no better than assuming none. In–Zn and In–Ga–Zn oxides read 0.45 to 0.75, and no oxide of Hf or Zr could be checked. Other temperatures are nearly unchecked, and the cold values can be much lower still, as Si₃N₄'s was at 100 K.", "at_300_k_w_per_m_k": 0.827, "along_x_y_and_z_at_300_k_w_per_m_k": [0.795, 0.845, 0.84], "by_temperature_w_per_m_k": {"100 K": 0.41, "150 K": 0.569, "200 K": 0.686, "250 K": 0.768, "300 K": 0.827, "400 K": 0.898, "500 K": 0.938, "600 K": 0.961}}, "dielectric_response": {"method": "Perturbation theory in r²SCAN+rVV10 by our DFT code, on a shifted 2×2×2 mesh, with the ions' part from the harmonic modes at Γ. One soft mode can dominate that part in a cell.", "known_error": "These weren't themselves checked against measurements. In 356 oxide cells both constants were a median 2% above those of a method in VASP, whose static constant erred by about 25% against measured oxides. That one was 1.6 to 1.8 times too high for five of nine films with much La or Zr, and only 0.4 to 0.6 of the four highest measured constants, those of Nb₂O₅, SrTa₂O₆, LaLuO₃ and a bismuth borate.", "electronic_dielectric_constant": 4.33, "static_dielectric_constant": 20.9, "mean_born_charges_e": {"Ba": 2.86, "Hf": 5.0, "O": -2.51, "Zr": 5.01}}, "notes_on_the_results": {"remarks": ["1 of the 6 melts showed Bragg peaks at first, and ended amorphous only when cooled again, faster."]}, "run_times": ["r²SCAN+rVV10 relaxation, perturbation theory with a field and Allen–Feldman sums in our DFT code (100 atoms): 903 s on 16 vCPUs (AMD EPYC)."]}